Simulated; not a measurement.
{"formula": "KAg11V4O16", "space_group": "Pbca", "property": "a calculation that gave no result", "of": "relaxed structure and ground state", "method": {"name": "r²SCAN", "program": "ABINIT 10.8.3", "in_general": "The crystal is relaxed with density functional theory in ABINIT, a plane-wave PAW code, using r²SCAN, a meta-GGA functional, with spin. DFT starts from a learned potential's guess (PET-MAD or PET-OMat) where that lies near the starting structure, and from the starting structure too where the guess goes far. A few collinear magnetic orders are tried wherever a moment survives, and the relaxation keeps the starting symmetry unless such an order lowers it. All this is at 0 K, for perfectly ordered crystals, without zero-point energy, spin–orbit coupling, a Hubbard U or long-range dispersion forces. ABINIT's PAW files are the JTH set, which was made with PBE."}, "notes": ["Its times may leave out other runs that it had begun."], "structure": {"relaxed_in": null, "starting_structure": "a measured one from the Crystallography Open Database", "before_relaxation": {"space_group": "Pbca", "cell": {"a": 10.545, "b": 16.533, "c": 10.629}, "sites": [["K", "4a", 0, 0, 0], ["Ag", "4b", 0, 0, 0.5], ["Ag", "8c", 0.0185, 0.133, 0.2771], ["Ag", "8c", 0.0263, 0.632, 0.7862], ["Ag", "8c", 0.2149, 0.6259, 0.9903], ["Ag", "8c", 0.2156, 0.1233, 0.4781], ["Ag", "8c", 0.2449, 0.2462, 0.7547], ["V", "8c", 0.0012, 0.2316, 0.9866], ["V", "8c", 0.2405, 0.001, 0.7363], ["O", "8c", 0.0813, 0.6674, 0.421], ["O", "8c", 0.0836, 0.0002, 0.6836], ["O", "8c", 0.0892, 0.2055, 0.5844], ["O", "8c", 0.104, 0.1804, 0.8909], ["O", "8c", 0.104, 0.7136, 0.1089], ["O", "8c", 0.185, 0.0844, 0.1836], ["O", "8c", 0.1846, 0.5846, 0.6779], ["O", "8c", 0.2436, 0.0029, 0.8977]]}}, "notes_on_the_results": {"notes": ["It was stopped before it finished."]}, "run_times": {"this_calculation": ["The learned potential PET-OMat, first guess at the structure, which DFT may not use (128 atoms): 26 s on 4 vCPUs (AMD EPYC).", "ABINIT, r²SCAN single point, unfinished, 2 runs (128 atoms, 4 k-points, spin-polarised, light settings): 8.0 h each on 32 vCPUs (AMD EPYC).", "Together these used 512 vCPU-hours."]}}